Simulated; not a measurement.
{"formula": "Al4Sb3As", "space_group": "P-43m", "property": "band gap", "method": {"name": "HSE06, without phonons or spin–orbit coupling, but for the values that name the coupling", "program": "dft", "known_error": "In our tests on 150 semiconductors to which it gave 1 to 4 eV, HSE06 missed the measured gap by 0.3 eV on average, and was up to about 1 eV too narrow in ionic ones."}, "notes": ["The change that spin–orbit coupling makes to the gap is from HSE06 made self-consistent with it.", "In our tests on 16 gaps under 4 eV, HSE06 with the coupling was 0.2 eV narrower than measured on average, and it can be 1 eV narrower in an ionic crystal."], "structure": {"cell": {"a": 6.035}, "sites": [["Al", "4e", 0.2402, 0.2402, 0.2402], ["Sb", "3c", 0, 0.5, 0.5], ["As", "1a", 0, 0, 0]], "relaxed_in": "r²SCAN+rVV10", "starting_structure": "an ordered model of a disordered alloy, made by putting other elements into a structure from the Materials Project or the Crystallography Open Database and relaxing it with the learned potential PET-OMat"}, "values": {"band_gap_eV": 1.42, "gap_type": "indirect", "valence_top_at": "Γ", "conduction_bottom_at": "R", "least_direct_gap_eV": 1.57, "least_direct_gap_at": "Γ", "band_gap_with_spin_orbit_eV": 1.22, "least_direct_gap_with_spin_orbit_eV": 1.37}, "ground_state": {"method": "r²SCAN+rVV10", "program": "dft", "energy_above_hull_meV_per_atom": 25, "band_gap_eV": 1.14, "band_gap_with_spin_orbit_eV": 0.96, "magnetic_order": "none"}, "run_times": {"this_property": ["HSE06 single point with band energies, 2 runs (8 atoms, bands at 1 k-point): 10 s (3×3×3 k-mesh) and 19 s (5×5×5 k-mesh) on 16 vCPUs (AMD EPYC).", "HSE06+SOC single point with band energies (8 atoms, 3×3×3 k-mesh, bands at 1 k-point): 42 s on 16 vCPUs (AMD EPYC).", "Together these used 19 vCPU-minutes."]}}